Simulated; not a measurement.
{"formula": "Si2ON2", "space_group": "Cmc2_1", "property": "a first look at the mean thermal expansion and, from orthorhombic up, each axis's", "method": {"name": "quasi-harmonic phonons in a learned potential, starting from the crystal as relaxed in r²SCAN", "program": "the learned potential PET-OMAD", "settings": {"potential": "PET-OMAD"}, "run_in": "PET-OMAD", "by_quantity": ["bulk modulus: PET-OMAD, Reuss's bound at 300 K, on a structure that the potential relaxed and DFT didn't", "Grüneisen parameter: PET-OMAD, quasi-harmonic to first order, on a structure that the potential relaxed and DFT didn't, at 300 K", "heat capacity: PET-OMAD, quasi-harmonic to first order, at constant pressure, on a structure that the potential relaxed and DFT didn't, at 300 K", "linear thermal expansion: PET-OMAD, quasi-harmonic to first order, on a structure that the potential relaxed and DFT didn't, at 300 K; a mean over directions", "mean linear thermal expansion: PET-OMAD, quasi-harmonic to first order, on a structure that the potential relaxed and DFT didn't; a mean over directions"], "in_general": "The potential, not DFT, relaxes the crystal, whose phonons are calculated with it pulled and pushed. Grüneisen's relation gives the expansion, at the volume of 0 K. A potential's phonons can change erratically with strain. Which axis expands most is often wrong. The potential gives the forces and stresses. Our own scripts relax the crystal and take its compliance and force constants by finite differences, phonopy interpolates those, and the scripts sum over the modes.", "caveats": ["In our test PET-OMAD ranked the axes rightly for only 11 of 22 crystals. It leaves out electrons, spins, defects, melting and other changes of phase, and any anharmonicity beyond the modes' shift with strain.", "This first-order formula was chosen here over the full quasi-harmonic one because it matched measured expansions better, and this crystal may have been among those compared."]}, "caution": "Some of these results are doubtful; see the notes after them.", "structure": {"cell": {"a": 8.885, "b": 5.501, "c": 4.856}, "sites": [["Si", "8b", 0.1768, 0.1506, 0], ["O", "4a", 0, 0.2108, 0.0513], ["N", "8b", 0.2183, 0.1241, 0.6552]], "relaxed_in": "r²SCAN", "starting_structure": "a measured one from the Crystallography Open Database"}, "values": {"mean_linear_thermal_expansion_at_300_K_by_a_learned_potential_in_10⁻⁶/K": 1.5, "mean_linear_thermal_expansion_from_300_to_1000_K_by_a_learned_potential_in_10⁻⁶/K": 3.2, "mean_Grüneisen_parameter_at_300_K_by_a_learned_potential": 0.3, "thermal_pressure_coefficient_at_300_K_by_a_learned_potential_in_MPa/K": 0.59, "Reuss_bulk_modulus_at_300_K_by_a_learned_potential_in_GPa": "126.8 (and 123.9 at 0 K without vibrations)", "heat_capacity_at_constant_pressure_at_300_K_by_a_learned_potential_in_J/(K·mol_of_atoms)": 14.1, "thermal_expansion_along_a_at_300_K_by_a_learned_potential_in_10⁻⁶/K": -0.6, "thermal_expansion_along_b_at_300_K_by_a_learned_potential_in_10⁻⁶/K": 2.6, "thermal_expansion_along_c_at_300_K_by_a_learned_potential_in_10⁻⁶/K": 2.6}, "notes_on_the_results": {"notes": ["Thermal expansion, quasi-harmonic to first order, in the learned potential PET-OMAD, which learned PBEsol. The potential itself relaxed the crystal, to 11.99 Å³ per atom, and every value here is for that structure, which DFT didn't relax. The phonons are on a dense mesh, with the crystal pulled and pushed a little. The axes are those of its cell in Cmc2_1, with a = 8.92, b = 5.52 and c = 4.87 Å. The values along them are very unsure: the length of our pulls alone can part two equivalent directions by 10 × 10⁻⁶/K, as it did when hcp Zr was treated as orthorhombic. In our test PET-OMAD ranked the axes rightly for only 11 of 22 crystals. It leaves out electrons, spins, defects, melting and other changes of phase, and any anharmonicity beyond the modes' shift with strain.", "At 300 K the mean linear coefficient is 1.5 × 10⁻⁶/K: −0.6 along a, 2.6 along b and 2.6 along c. The mean coefficient is −0.1 at 100 K, 0.6 at 200 K, 2.3 at 400 K, 2.9 at 500 K, 3.6 at 700 K, 4.0 at 1000 K and 4.2 at 1300 K, and averages 3.2 from 300 to 1000 K. The modes and the stiffness are kept as at 0 K, so a real crystal's coefficient usually rises further when hot.", "At 300 K the coefficient is the mean Grüneisen parameter, 0.30, times the heat capacity, 1.94 J/(K cm³), over three times the bulk modulus, 126.6 GPa by Reuss's bound, all at the volume that zero-point motion gives at 0 K. The first two multiply to the thermal pressure coefficient, by which the pressure rises at fixed volume: 0.59 MPa/K.", "The lowest third of the modes, at 247 cm⁻¹ on average and with 38% of their kinetic energy on Si, have a Grüneisen parameter of 0.00, and add 0.0 × 10⁻⁶/K to the mean coefficient. For the middle third (534 cm⁻¹, 61% on Si) those are 0.51 and 0.9, and for the highest (961 cm⁻¹, 63% on N) 0.93 and 0.6.", "Modes with a negative Grüneisen parameter, which stiffen as the crystal swells, take 0.6 × 10⁻⁶/K from the mean coefficient, which is 28% of what the rest adds. They lie at 165 cm⁻¹ on average, with 36% of their kinetic energy on O.", "If the cell were held, the thermal pressure would grow by 0.13 along a, 0.67 along b and 0.85 along c, in MPa/K. The compliances that turn that into strain, at the volume of 0 K, are S₁₁ = 3.69, S₂₂ = 4.70, S₃₃ = 3.40, S₁₂ = −1.20, S₁₃ = −0.36 and S₂₃ = −0.39 per TPa.", "Zero-point motion changes the static crystal's volume by +0.80%, and warming to 300 K by a further +0.03%. That takes the bulk modulus from the static crystal's 123.9 GPa to 126.8. The heat capacity at 300 K is 14.1 J/(K·mol of atoms) at constant volume, and 14.1 at constant pressure."], "on_the_method": {"caveats": ["The phonons are on a dense mesh, with the crystal pulled and pushed a little. The axes are those of its cell in Cmc2_1, with a = 8.92, b = 5.52 and c = 4.87 Å. The values along them are very unsure: the length of our pulls alone can part two equivalent directions by 10 × 10⁻⁶/K, as it did when hcp Zr was treated as orthorhombic."]}}, "run_times": {"this_calculation": ["The learned potential PET-OMAD, relaxation (10 atoms): 15 s on 4 vCPUs (AMD EPYC).", "The learned potential PET-OMAD, relaxation, and quasi-harmonic phonons in supercells (10-atom unit cell): 1.8 min on 4 vCPUs (AMD EPYC).", "Together these used 8.2 vCPU-minutes."]}}